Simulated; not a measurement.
{"formula": "YbRhAl", "space_group": "Pnma", "property": "electric field gradients and quadrupole couplings", "method": {"name": "r²SCAN", "program": "dft", "known_error": "In our tests on 74 crystals, 83 quadrupole couplings of various elements lay typically 10% from the measured ones, and within 25% four times in five, though small ones can be far off."}, "notes": ["The gradients are for atoms at rest. Vzz is the tensor's principal value of largest size. A coupling is the size of eQVzz/h, for the isotope's tabulated quadrupole moment Q (Stone, IAEA, INDC(NDS)-0833, 2021).", "Spin–orbit coupling is left out, which can move the gradients at and beside Yb. In our tests it moved some heavy elements' by next to nothing, and Bi's in Bi₂Se₃ by over half.", "The remaining notes are on the crystal's structure and ground state.", "r²SCAN binds trivalent Yb too weakly, by about 0.6 eV for each Yb atom beyond its usual error, and divalent YbCl₂ by 0.4, in our tests against measurement. It also puts Yb's filled 4f levels too high, which narrows the gap of a compound of divalent Yb or closes it."], "caution": "Some of these results are doubtful; see the notes after them.", "values": {"sites": {"Yb": {"Vzz_1e21_V_per_m2": null}, "Rh": {"Vzz_1e21_V_per_m2": -5.67, "asymmetry": 0.81}, "Al": {"Vzz_1e21_V_per_m2": -1.1, "asymmetry": 0.19, "Vzz_axis": "at 53° to its shortest bond (to Rh)", "isotope": "27Al", "quadrupole_coupling_size_MHz": 3.89, "highest_NQR_line_MHz": 1.16}}}, "structure": {"cell": {"a": 6.941, "b": 4.089, "c": 7.892}, "sites": [["Yb", "4c", 0.0292, 0.25, 0.1765], ["Rh", "4c", 0.2771, 0.25, 0.8759], ["Al", "4c", 0.1384, 0.25, 0.5591]], "relaxed_in": "r²SCAN", "starting_structure": "a measured one from the Crystallography Open Database"}, "ground_state": {"method": "r²SCAN", "program": "dft", "energy_above_hull_meV_per_atom": 0, "magnetic_order": "none"}, "notes_on_the_results": {"notes": ["In 10²¹ V/m², Vzz comes out as +7.42 (asymmetry 0.21) at Yb. That isn't given as a value, since the f shell may be partly filled, and this calculation can't be relied on for which of its orbitals are filled.", "By Löwdin's projections, Al's p orbital along the axis of Vzz holds 0.72 electrons, and the two across it 0.65 each on average. These counts move charge from anions to cations, so they compare only between sites with like neighbours, and to about 0.03 electron. In our tests an imbalance of under 0.2 electron followed the gradient poorly.", "At Rh, a coarser mesh of k-points may change the gradient by up to a quarter, or by 0.04 × 10²¹ V/m² where it is small.", "Where the asymmetry is near 1, Vzz's sign and axis say little.", "The remaining notes are on the crystal's structure and ground state.", "Learned potentials relaxed some other structures of this formula and put them higher, and DFT didn't calculate them, so one may still be lower.", "Spin–orbit coupling takes the ground state's density of states at the Fermi level from 0.87 to 1.61 per eV per atom. So large a change may come from a sharp peak, and is then unreliable."]}, "run_times": {"this_property": ["r²SCAN single point with electric field gradients, 2 runs (12 atoms): 18 s (400 k-points) and 27 s (840 k-points) on 16 vCPUs (AMD EPYC).", "r²SCAN single point (12 atoms, 400 k-points): 24 s on 16 vCPUs (AMD EPYC).", "Together these used 18 vCPU-minutes."]}}